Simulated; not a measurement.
{"formula": "Bi2OSF2", "space_group": "Pmc2_1", "property": "Raman spectrum", "method": {"name": "harmonic modes at Γ, from force constants by displacements in r²SCAN+rVV10, and Born charges and Raman tensors by perturbation theory in r²SCAN, with Placzek's formula for a powder's areas at 532 nm and 300 K, off resonance", "program": "The DFT code, with our own scripts for the modes, their symmetries and their areas", "known_error": "In our tests on 40 insulators, half of 110 measured Raman lines were met within 1.4%, and nine in ten within 7%; none of those crystals had an imaginary mode at Γ."}, "notes": ["Strongest means of largest area. Widths aren't calculated, and a narrow line may stand taller.", "A mode whose frequency is imaginary or zero has no Raman strength.", "Only a few kinds of bond are examined in naming a mode's motion, so it may also stretch others.", "A negative frequency is an imaginary one.", "The vibrations are calculated without spin–orbit coupling, which can shift them with such heavy atoms.", "Stability away from Γ wasn't calculated.", "The remaining notes are on the crystal's structure and ground state.", "Without spin–orbit coupling, the gap in r²SCAN+rVV10 of a compound of Pb, Bi or Po can be far wider than the real one, as it is in PbTe and Bi₂Te₃.", "With spin–orbit coupling a gap in r²SCAN+rVV10 is usually too narrow, so it needn't be nearer the real one than the gap without."], "caution": "Some of these results are doubtful; see the notes after them.", "structure": {"cell": {"a": 3.779, "b": 7.599, "c": 7.126}, "sites": [["Bi", "2a", 0, 0.1112, 0], ["Bi", "2b", 0.5, 0.3586, 0.3828], ["O", "2a", 0, 0.2002, 0.2902], ["S", "2b", 0.5, 0.1066, 0.6351], ["F", "2a", 0, 0.4381, 0.5828], ["F", "2b", 0.5, 0.3099, 0.0311]], "relaxed_in": "r²SCAN+rVV10", "starting_structure": "a calculated one from the Alexandria database"}, "values": {"lines_allowed_by_symmetry": 33, "strongest_line_cm-1": null, "strongest_line_percent_of_area": null, "strongest_line_efficiency_1e-9_per_cm_per_sr": null, "total_efficiency_1e-9_per_cm_per_sr": null, "lines": [{"frequency_cm-1": -53, "symmetry": "B1", "area_percent_of_strongest": null, "kinetic_energy_and_motion": "Bi 66%, F 24%"}, {"frequency_cm-1": -28, "symmetry": "A2", "area_percent_of_strongest": null, "kinetic_energy_and_motion": "Bi 99%"}, {"frequency_cm-1": 41, "symmetry": "A1", "area_percent_of_strongest": null, "kinetic_energy_and_motion": "Bi 82%"}, {"frequency_cm-1": 57, "symmetry": "B2", "area_percent_of_strongest": null, "kinetic_energy_and_motion": "Bi 82%"}, {"frequency_cm-1": 68, "symmetry": "A2", "area_percent_of_strongest": null, "kinetic_energy_and_motion": "Bi 98%"}, {"frequency_cm-1": 89, "symmetry": "A1", "area_percent_of_strongest": null, "kinetic_energy_and_motion": "Bi 89%"}, {"frequency_cm-1": 100, "symmetry": "B1", "area_percent_of_strongest": null, "kinetic_energy_and_motion": "Bi 47%, F 43%"}, {"frequency_cm-1": 102, "symmetry": "B2", "area_percent_of_strongest": null, "kinetic_energy_and_motion": "Bi 88%"}, {"frequency_cm-1": 109, "symmetry": "A1", "area_percent_of_strongest": null, "kinetic_energy_and_motion": "Bi 85%"}, {"frequency_cm-1": 133, "symmetry": "B2", "area_percent_of_strongest": null, "kinetic_energy_and_motion": "Bi 57%, F 34%"}, {"frequency_cm-1": 138, "symmetry": "A1", "area_percent_of_strongest": null, "kinetic_energy_and_motion": "F 72%, Bi 23%"}, {"frequency_cm-1": 148, "symmetry": "B2", "area_percent_of_strongest": null, "kinetic_energy_and_motion": "F 74%, Bi 18%"}, {"frequency_cm-1": 154, "symmetry": "A2", "area_percent_of_strongest": null, "kinetic_energy_and_motion": "F 87%"}, {"frequency_cm-1": 173, "symmetry": "A1", "area_percent_of_strongest": null, "kinetic_energy_and_motion": "F 85%"}, {"frequency_cm-1": 186, "symmetry": "B2", "area_percent_of_strongest": null, "kinetic_energy_and_motion": "F 37%, Bi 33%, S 18%"}, {"frequency_cm-1": 194, "symmetry": "B2", "area_percent_of_strongest": null, "kinetic_energy_and_motion": "F 80%, Bi 18%"}, {"frequency_cm-1": 214, "symmetry": "A1", "area_percent_of_strongest": null, "kinetic_energy_and_motion": "F 84%"}, {"frequency_cm-1": 225, "symmetry": "B1", "area_percent_of_strongest": null, "kinetic_energy_and_motion": "S 59%, F 38%"}, {"frequency_cm-1": 231, "symmetry": "A2", "area_percent_of_strongest": null, "kinetic_energy_and_motion": "F 61%, S 23%"}, {"frequency_cm-1": 246, "symmetry": "A1", "area_percent_of_strongest": null, "kinetic_energy_and_motion": "S 44%, F 42%"}, {"frequency_cm-1": 260, "symmetry": "A2", "area_percent_of_strongest": null, "kinetic_energy_and_motion": "S 66%, F 28%"}, {"frequency_cm-1": 262, "symmetry": "A1", "area_percent_of_strongest": null, "kinetic_energy_and_motion": "S 55%, F 29%"}, {"frequency_cm-1": 273, "symmetry": "B2", "area_percent_of_strongest": null, "kinetic_energy_and_motion": "F 78%"}, {"frequency_cm-1": 279, "symmetry": "B1", "area_percent_of_strongest": null, "kinetic_energy_and_motion": "F 74%, S 25%"}, {"frequency_cm-1": 281, "symmetry": "A1", "area_percent_of_strongest": null, "kinetic_energy_and_motion": "S 53%, O 35%"}, {"frequency_cm-1": 298, "symmetry": "B2", "area_percent_of_strongest": null, "kinetic_energy_and_motion": "S 54%, F 38%"}, {"frequency_cm-1": 312, "symmetry": "B2", "area_percent_of_strongest": null, "kinetic_energy_and_motion": "S 80%"}, {"frequency_cm-1": 335, "symmetry": "A1", "area_percent_of_strongest": null, "kinetic_energy_and_motion": "F 42%, O 37%, S 15%"}, {"frequency_cm-1": 352, "symmetry": "B2", "area_percent_of_strongest": null, "kinetic_energy_and_motion": "O 66%, F 22%"}, {"frequency_cm-1": 353, "symmetry": "B1", "area_percent_of_strongest": null, "kinetic_energy_and_motion": "O 86%; stretches Bi–O"}, {"frequency_cm-1": 365, "symmetry": "A2", "area_percent_of_strongest": null, "kinetic_energy_and_motion": "O 76%, F 23%; stretches Bi–O"}, {"frequency_cm-1": 509, "symmetry": "A1", "area_percent_of_strongest": null, "kinetic_energy_and_motion": "O 90%; stretches Bi–O"}, {"frequency_cm-1": 512, "symmetry": "B2", "area_percent_of_strongest": null, "kinetic_energy_and_motion": "O 93%; stretches Bi–O"}], "optical_modes_by_where_symmetry_allows_them": {"Raman": "6A2", "Raman and infrared": "11A1 + 5B1 + 11B2"}, "mean_electronic_permittivity": 5.89}, "ground_state": {"method": "r²SCAN+rVV10", "program": "dft", "energy_above_hull_meV_per_atom": 64, "magnetic_order": "none"}, "notes_on_the_results": {"notes": ["Its lines under 50 cm⁻¹ aren't counted among the strongest, in the shares or in the efficiencies. They lie close to the laser's own line, and their areas go nearly as the inverse square of an unsure frequency. As calculated, and in percent of the strongest line above 50 cm⁻¹, the area is 14 at 41 cm⁻¹.", "By the unsettled areas, the line of largest area above 50 cm⁻¹, at 246 cm⁻¹ and of symmetry A1, has an efficiency of 1376 × 10⁻⁹ per cm and steradian, and 27% of the area of all the transverse lines above 50 cm⁻¹. Together, they have 5081 × 10⁻⁹ per cm and steradian.", "No strongest line or area counts as a value, since the structure is unstable as calculated.", "In the vibration at 246 cm⁻¹, with the largest move of an atom taken as 0.1 Å, the first-order changes of length include +0.01 to +0.04 Å for Bi–O (2.18 to 2.34 Å long, and changing most at 2.18) and +0.02 to +0.08 Å for Bi–S (2.63 to 2.69 Å long, and changing most at 2.63).", "For the three strongest lines above 50 cm⁻¹ by the unsettled areas, the sites with at least 15% of the kinetic energy are: S (44%) and F2 (36%) in the A1 line at 246 cm⁻¹; Bi1 (43%) and Bi2 (42%) in the A1 line at 109 cm⁻¹; S (55%) and F1 (22%) in the A1 line at 262 cm⁻¹. An element's sites are numbered in the structure's order.", "With a least direct gap of only 2.81 eV in r²SCAN+rVV10, the Raman strengths are rough, and in our test a gap of 1.2 eV gave ZnO the wrong strongest line. They grow fast as a gap narrows, so any error in the gap shows in them, and a laser of 2.33 eV that is near the real gap, or above it, gives other strengths, by resonance.", "An imaginary frequency means that in r²SCAN+rVV10 the crystal would distort along that vibration. Moving the atoms along the vibration at 53i cm⁻¹ would lower the space group to Pc.", "Polar modes are given at their transverse frequencies, with only the Raman area that is scattered within about 15 cm⁻¹ of those. Their longitudinal and oblique waves scatter at other frequencies, up to 554 cm⁻¹, and are left out of the lines, the total and the shares."]}, "run_times": {"this_property": ["r²SCAN+rVV10 finite-difference Γ-point phonons with their ground state (12 atoms, 72 k-points): 98 s on 16 vCPUs (Intel Xeon).", "r²SCAN DFPT permittivity and Born charges with their ground state (12 atoms, 72 k-points, further k-points of its own for the field's response): 16 s on 16 vCPUs (AMD EPYC).", "r²SCAN DFPT Raman tensors and χ⁽²⁾ with their ground state (12 atoms, 72 k-points, 225-point k-mesh for the density and further k-points of its own for the field's response): 2.4 min on 16 vCPUs (Intel Xeon).", "Together these used 69 vCPU-minutes."]}}